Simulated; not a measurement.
{"formula": "SiP2", "space_group": "Pa-3", "property": "the gap and the moments in HISS, a hybrid with two range separations", "method": {"name": "a middle-range hybrid, starting from the crystal as relaxed in r²SCAN", "program": "dft", "run_in": "HISS", "in_general": "HISS has exact exchange only at middle range (Lucero et al., 2012). Spin–orbit coupling and zero-point motion are left out. Allowing for those, in our tests it usually beat HSE06 in main-group semiconductors above 1.5 eV (tetrahedral ones mostly within 0.3), copper and silver halides, and wide-gap ionic crystals, though there it stays too narrow. Narrower gaps were too wide, and transition-metal oxides' by up to 3 eV. The DFT code gives the levels and the moments, and our own scripts find the band edges among them.", "caveats": ["The authors of HISS fitted its three parameters partly to the band gaps of a small set of solids, and this crystal may have been among them."]}, "notes": ["The DFT code calculated the crystal as relaxed in r²SCAN, with no atom moved, in HISS, which has exact exchange only at middle range, on PBE: at most 36%, where two electrons are 0.8 Å apart, and none where they meet or are far apart."], "values": {"band_gap_by_HISS_in_eV": 0, "excess_of_the_least_direct_gap_over_the_band_gap_by_HISS_in_eV": null}, "structure": {"cell": {"a": 5.725}, "sites": [["Si", "4a", 0, 0, 0], ["P", "8c", 0.3914, 0.3914, 0.3914]], "relaxed_in": "r²SCAN", "starting_structure": "a measured one from the Crystallography Open Database"}, "notes_on_the_results": {"notes": ["Band gap (HISS): none, as the valence and conduction bands overlap, by at least 0.15 eV.", "Band gap (r²SCAN): none, as the valence and conduction bands overlap, by at least 0.62 eV. The density of states at the Fermi level, averaged over about 0.1 eV, is 0.12 per eV per atom."]}, "run_times": {"this_calculation": ["HISS single point with band energies (12 atoms, 5×5×5 k-mesh, bands at 4 k-points): 41 s on 16 vCPUs (AMD EPYC)."]}}